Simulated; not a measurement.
{"formula": "AgCrZrS4", "space_group": "P2/m", "property": "relaxed structure and formation energy", "method": {"name": "r²SCAN", "program": "dft", "known_error": "On compounds other than oxides and halides in our tests, it missed measured formation enthalpies by 0.06 eV per atom and volumes by 1.6% on average. Its competing phases and elements may have used any of our builds. Put on one zero, their energies agreed within 0.13 meV per atom in nine of ten, but about one magnetic run in fifty ended in another state."}, "notes": ["The hull is built from a list of measured and predicted phases of these elements, in the same method. Most of those were relaxed by a learned potential and then loosely by DFT, which in a few left the potential's cell as it was.", "In our tests the cohesive energies of 22 transition metals missed by 0.4 eV per atom on average, and a compound carries its elements' errors in proportion.", "A label such as Ag1 counts that element's sites, in the structure's order.", "The formation energy is relative to fcc Ag, antiferromagnetic bcc Cr, ω-Zr (lower in r²SCAN than its usual form) and orthorhombic S₈.", "Its gap is called direct or indirect in the zone of the magnetic cell, which is twice as large as the crystal's primitive cell and folds its bands.", "r²SCAN can choose the wrong magnetic order, or give one to a crystal that really has none."], "caution": "Some of these results are doubtful; see the notes after them.", "values": {"formation_energy_eV_per_atom": -1.161, "energy_above_hull_meV_per_atom": 33, "cohesive_energy_eV_per_atom": 4.57, "band_gap_eV": 0.9, "gap_is_direct": false, "least_direct_gap_eV": 0.96, "density_g_per_cm3": 4.41, "volume_Å3_per_atom": 20.4, "magnetic_order": "antiferromagnetic", "kind_of_order_is_decided_in_this_method": true, "net_moment_μB_per_formula_unit": 0.0, "dimensions_of_bonding": 3, "is_polar": false, "nearest_neighbours_Å": {"Cr–S": 2.44, "Zr–S": 2.54, "Ag–S": 2.59}, "neighbours": {"Ag1": "6 S (2 at 2.64 and 4 at 2.76 Å) [AgS₆ octahedron, angles 79 to 101°]", "Ag2": "6 S (2 at 2.59 and 4 at 2.88 Å) and 2 Zr at 3.26 Å [AgS₆ octahedron, uneven bonds, angles 78 to 102°]", "Cr": "6 S (3 at 2.44, 2 at 2.46 and 1 at 2.49 Å) [CrS₆ octahedron, angles 85 to 96°]", "Zr": "6 S (3 at 2.54, 1 at 2.56 and 2 at 2.59 Å) and 1 Ag at 3.26 Å [ZrS₆ octahedron, angles 84 to 94°]", "S1": "1 Cr at 2.44 Å, 2 Zr at 2.59 Å and 2 Ag at 2.88 Å", "S2": "1 Cr at 2.49 Å, 2 Zr at 2.54 Å and 1 Ag at 2.64 Å", "S3": "2 Cr at 2.46 Å, 1 Zr at 2.56 Å and 2 Ag at 2.76 Å", "S4": "2 Cr at 2.44 Å, 1 Zr at 2.54 Å and 1 Ag at 2.59 Å"}, "shortest_distances_of_other_pairs_Å": {"Ag–Cr": 3.26, "Cr–Zr": 3.48, "Ag–Ag": 3.62, "Cr–Cr": 3.62, "Zr–Zr": 3.62}, "lowest_mixture_of_other_formulas": [{"formula": "AgCrS2", "space_group": "R-3m", "share_of_atoms": 0.571, "formation_energy_eV_per_atom": -0.744, "structure_is_by_analogy": true}, {"formula": "ZrS2", "space_group": "P-3m1", "share_of_atoms": 0.429, "formation_energy_eV_per_atom": -1.793, "structure_is_from": "the Materials Project"}], "energy_above_that_mixture_meV_per_atom": 33}, "structure": {"cell": {"a": 6.148, "b": 3.624, "c": 12.825, "beta": 87.83}, "sites": [["Ag", "1a", 0, 0, 0], ["Ag", "1h", 0.5, 0.5, 0.5], ["Cr", "2m", 0.0293, 0, 0.7457], ["Zr", "2n", 0.5124, 0.5, 0.7536], ["S", "2m", 0.2932, 0, 0.3596], ["S", "2m", 0.3368, 0, 0.8664], ["S", "2n", 0.1329, 0.5, 0.1473], ["S", "2n", 0.1836, 0.5, 0.6392]], "relaxed_in": "r²SCAN", "before_relaxation": {"source": "a calculated one from the Materials Project", "space_group": "P2/m", "cell": {"a": 6.142, "b": 3.634, "c": 12.845, "beta": 91.95}, "sites": [["Ag", "1a", 0, 0, 0], ["Ag", "1h", 0.5, 0.5, 0.5], ["Cr", "2m", 0.0155, 0, 0.7443], ["Zr", "2n", 0.4797, 0.5, 0.7528], ["S", "2m", 0.325, 0, 0.358], ["S", "2m", 0.3334, 0, 0.8691], ["S", "2n", 0.1351, 0.5, 0.1528], ["S", "2n", 0.1471, 0.5, 0.634]]}}, "notes_on_the_results": {"notes": ["DFT reaches this structure both by itself and after a learned potential has taken the relaxation's first steps. No distortion of lower symmetry was looked for, except any that an order of spins or orbitals brings, so the crystal may be unstable against one.", "Through its 6 S, Ag1 shares faces with 2 Cr, edges with 2 Ag, and corners with 4 Cr and 8 Zr. Through its 6 S, Ag2 shares faces with 2 Zr, edges with 2 Ag, and corners with 8 Cr and 4 Zr. Through its 6 S, Cr shares a face with 1 Ag, edges with 2 Cr and 4 Zr, and corners with 6 Ag. Through its 6 S, Zr shares a face with 1 Ag, edges with 4 Cr and 2 Zr, and corners with 6 Ag.", "Another structure of this formula, one from the Materials Project in space group Imma, lies 27 meV per atom below the crystal. That structure has a formation energy of −1.188 eV per atom and 20.6 Å³ per atom, and is listed with 14 atoms in its primitive cell. On its own mesh of k-points, that structure's gap is 0.9 eV in r²SCAN (a full calculation may find another magnetic order, and a gap that differs by about 1 eV).", "The AgCrS₂ in the mixture lies 14 meV per atom below a measured form, which is in space group R3m (COD 1534298).", "Without a U, the gap in r²SCAN of a compound with moments on an open d shell can be several times too narrow."]}, "run_times": {"relaxation_and_ground_state": ["The learned potential PET-OMat, first guess at the structure, which DFT may not use (14 atoms): 12 s on 4 vCPUs (AMD EPYC).", "r²SCAN single point, 8 runs (14 atoms): from 12 s (40 k-points, light settings) to 22 s (40 k-points, spin-polarised, light settings) on 4 vCPUs (AMD EPYC), summing to 2.4 min.", "r²SCAN single point, 18 runs (spin-polarised): from 8 s (28 atoms, 24 k-points, light settings) to 27 s (28 atoms, 72 k-points) on 16 vCPUs, summing to 4.0 min.", "r²SCAN relaxation, 2 runs (14 atoms, spin-polarised): 17 s (30 k-points, 6 steps) and 20 s (70 k-points, 8 steps) on 16 vCPUs (AMD EPYC).", "r²SCAN single point with band energies, 3 runs (28 atoms, 72 k-points, spin-polarised): from 34 s (bands at 20 k-points) to 85 s (bands at 97 k-points) on 16 vCPUs (AMD EPYC), summing to 2.7 min.", "Together these used 2.1 vCPU-hours."]}}